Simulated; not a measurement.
{"material": "P4/nmm TaMoN(001) on P4₁2₁2 Ti₅Si₄(001)", "family": "joints between two conductors", "design": {"substrate": "Ti5Si4", "film": "TaMoN", "fit": 1}, "method": "One abrupt interface between two stoichiometric slabs in vacuum, at 0 K, with the film strained to the substrate. Indices are on the axes of each space group's standard setting. Each crystal was relaxed beforehand in r²SCAN+rVV10 in VASP. The learned potential PET-MAD ranked its faces and endings, and with D3 chose the arrangement, and but for magnetic metals and some other magnets set the film's thinning and inner displacements and each slab's far face, which DFT holds as they are. r²SCAN+rVV10 in our DFT code (PAW, 480 eV, dipole correction) relaxed up to 6 Å on each side of the interface, and the same atoms of each slab alone, for up to three pairs of endings. The values are those of the pair with the highest work of separation less the cost of its two cuts, which is the potential's less what the bare slabs gain in DFT.", "check_against_measurements": {"summary": "The works were compared with published values for 30 pairs. The 6 pairs of solid elements, whose values rest on estimated surface energies, were 0.27 J/m² off (root mean square), but the 24 of a metal on a carbide, nitride or boride, mostly measured as liquid drops and then raised by 28% (the median by which the solid metals' calculated surface energies exceed their liquids' measured surface tensions), were 1.3 J/m² too high on average, and their differences hardly beat predicting none (1.15 against 1.26 J/m²). The work functions of 41 faces, nearly all of elements, were 0.31 eV off, and 0.11 eV too low on average. Works between other compounds, and the distance, are unchecked. About a fifth of the library was added after this comparison: most of its magnets, ordered alloys and semimetals, every crystal of over 24 atoms, and those with Pr, Nd or a noble gas.", "properties": {"work of separation": {"bar": "missed, with an error in a change of 1.18 J/m², against a bar of 0.45 and 1.44 for predicting no change", "least_change_taken_as_resolved": "1.45 J/m²"}, "contact potential": {"bar": "missed, with an error in a change of 0.41 eV, against a bar of 0.30 and 0.82 for predicting no change", "least_change_taken_as_resolved": "0.45 eV"}}}, "warnings": ["Only those faces of Ti₅Si₄ that have small cells were tried, so it may have one of lower energy.", "Nothing tests how far the two crystals would react in time, or whether this interface could be grown. Other faces, endings or oxygen contents can give very different values."], "substrate": {"formula": "Ti5Si4", "space_group": "P4_12_12", "lattice_lengths_A": [6.679, 6.679, 12.144], "face": "(001)", "cells_in_the_ending": 1, "outer_planes_before_relaxing": "Ti, Ti at 0.4 Å, Si₂ at 0.9 Å, Ti₂ at 1.5 Å", "on_the_relaxed_bare_face": "each element's outermost atom lies at a depth of 0.0 Å for Ti and 0.4 Å for Si", "bare_work_function_eV": 3.6}, "film": {"formula": "TaMoN", "space_group": "P4/nmm", "lattice_lengths_A": [3.072, 3.072, 7.81], "face": "(001)", "cells_in_the_ending": 1, "outer_planes_before_relaxing": "N, Ta at 0.3 Å, Mo at 2.2 Å", "on_the_relaxed_bare_face": "each element's outermost atom lies at a depth of 0.0 Å for N, 0.4 Å for Ta and 2.2 Å for Mo", "note": "The lattice lengths are the unstrained crystal's, and the bare levels the strained film's.", "bare_work_function_eV": 2.62}, "fit": "5 cells of TaMoN(001) on 1 of Ti₅Si₄(001), with [2-10] along [100], in 44.6 Å² and 96 atoms; the film is strained by −2.8% and −2.8% in the plane and +2.0% along its normal", "values": {"work_of_separation_J_per_m2": 2.44, "shortest_distance_across_A": 2.0, "contact_potential_eV": -0.98}, "standard_errors": {}, "definitions": {"work_of_separation_J_per_m2": "The energy to part the interface into two relaxed slabs, with the film still strained.", "shortest_distance_across_A": "The shortest distance between an atom of the substrate and one of the film.", "contact_potential_eV": "The film's work function less the substrate's, on the bare faces that join."}, "search": ["the learned potential PET-MAD, with D3's dispersion, relaxed 48 placings of 3 pairs of endings, and has a work of separation of 2.46 J/m² for this one", "Ti₅Si₄ ends, before relaxing and in one cell of its face, in Ti, Ti at 0.4 Å, Si₂ at 0.9 Å, Ti₂ at 1.5 Å", "TaMoN ends, before relaxing and in one cell of its face, in N, Ta at 0.3 Å, Mo at 2.2 Å"], "other_endings": ["in the same DFT with Ti₅Si₄ ending in Si, Ti at 0.4 Å, Ti at 0.8 Å, Ti at 1.2 Å (the cut goes through a plane of Si₂, and leaves it partly filled, with Si), which ranks 0.25 J/m² behind: contact potential −1.41 eV and work of separation 2.33 J/m², with a bare work function of 4.03 eV for Ti₅Si₄ and N–Si nearest across (its joined cell's furthest atom, of Si, moved 0.43 Å)", "in the same DFT with Ti₅Si₄ ending in Ti, Si₂ at 0.5 Å, Ti₂ at 1.1 Å, Si₂ at 1.8 Å, which ranks 0.37 J/m² behind: contact potential −1.79 eV and work of separation 2.06 J/m², with a bare work function of 4.41 eV for Ti₅Si₄ and N–Si nearest across (its joined cell's furthest atom, of Si, moved 0.43 Å)"], "bonding": "shortest distance across 2.00 Å (N–Ti, the film's atom first); contacts within 1.17 times their covalent radii and 0.7 Å of both atoms' shortest: N–Ti 6.7 per nm² at 2.00–2.30 Å, N–Si 2.2 per nm² at 2.03 Å, Ta–Si 2.2 per nm² at 2.80 Å, Ta–Ti 2.2 per nm² at 3.41 Å", "structure": {"cell_A": [[6.679, 0.0, 0.0], [0.0, 6.679, 0.0], [0.0, 0.0, 40.32]], "symbols": "Ti Si Si Ti Ti Si Si Ti Ti Ti Si Si Ti Ti Si Si Ti Ti Ti Si Si Ti Ti Si Si Ti Ti Ti Si Si Ti Ti Si Si Ti Ti N Ta Mo Mo Ta N N Ta Mo Mo Ta N N Ta Mo Mo Ta N N Ta Mo Mo Ta N N Ta Mo Mo Ta N N Ta Mo Mo Ta N N Ta Mo Mo Ta N N Ta Mo Mo Ta N N Ta Mo Mo Ta N N Ta Mo Mo Ta N", "substrate_atoms": 36, "positions_from_the_learned_potential_A": [[3.33, 1.01, 6.79], [5.16, 2.88, 6.7], [1.51, 5.89, 7.08], [6.63, 1.05, 7.54], [3.36, 4.35, 7.61], [1.94, 2.44, 8.26], [4.74, 6.33, 8.33], [6.65, 4.37, 8.6], [4.48, 2.19, 9.12], [2.34, 0.05, 9.56], [0.28, 2.02, 9.88], [4.31, 4.7, 10.02], [2.36, 3.32, 10.62], [5.69, 0.03, 10.67], [0.94, 5.3, 11.19], [3.65, 1.34, 11.39], [5.65, 3.32, 11.75], [1.14, 1.14, 12.14], [3.32, 5.65, 12.53], [1.37, 3.66, 12.93], [5.3, 0.96, 13.05], [6.67, 5.67, 13.52], [3.27, 2.3, 13.73], [4.71, 4.25, 14.2], [1.94, 0.23, 14.51], [0.04, 2.34, 14.71], [2.25, 4.47, 15.31], [4.38, 0.0, 15.35], [6.39, 4.83, 15.84], [2.31, 1.95, 16.12], [4.47, 3.17, 16.6], [1.38, 6.53, 17.3], [5.91, 1.18, 17.0], [2.83, 4.55, 17.96], [0.53, 3.3, 17.61], [5.14, 5.63, 17.81], [0.8, 5.05, 33.62], [5.48, 5.72, 33.25], [0.8, 5.05, 31.37], [5.47, 5.71, 29.83], [0.8, 5.05, 27.98], [5.48, 5.72, 27.63], [0.8, 5.05, 25.69], [5.48, 5.72, 25.34], [0.79, 5.05, 23.48], [5.48, 5.72, 21.9], [0.8, 5.07, 19.93], [5.45, 5.72, 19.79], [2.14, 2.38, 33.62], [0.13, 3.04, 33.25], [2.13, 2.38, 31.37], [0.13, 3.04, 29.83], [2.14, 2.38, 27.98], [0.13, 3.05, 27.63], [2.14, 2.38, 25.69], [0.13, 3.05, 25.34], [2.13, 2.37, 23.48], [0.13, 3.03, 21.88], [2.17, 2.36, 19.95], [0.17, 3.05, 19.69], [4.81, 3.71, 33.62], [2.81, 4.38, 33.25], [4.8, 3.71, 31.37], [2.8, 4.38, 29.83], [4.81, 3.71, 27.98], [2.81, 4.38, 27.63], [4.81, 3.72, 25.69], [2.81, 4.38, 25.34], [4.82, 3.71, 23.49], [2.81, 4.37, 22.01], [4.81, 3.67, 19.88], [2.81, 4.36, 19.96], [6.14, 1.04, 33.62], [4.14, 1.71, 33.25], [6.14, 1.04, 31.37], [4.14, 1.71, 29.83], [6.14, 1.04, 27.98], [4.14, 1.71, 27.63], [6.15, 1.04, 25.69], [4.14, 1.71, 25.34], [6.15, 1.04, 23.49], [4.16, 1.71, 21.94], [6.13, 1.07, 19.66], [4.12, 1.7, 19.75], [3.47, 6.38, 33.62], [1.47, 0.37, 33.25], [3.47, 6.38, 31.37], [1.47, 0.37, 29.83], [3.47, 6.39, 27.98], [1.47, 0.38, 27.63], [3.47, 6.39, 25.69], [1.47, 0.38, 25.34], [3.47, 6.39, 23.48], [1.44, 0.38, 21.9], [3.42, 6.4, 20.0], [1.47, 0.39, 19.61]], "relaxed_positions_A": [[3.33, 1.01, 6.79], [5.16, 2.88, 6.7], [1.51, 5.89, 7.08], [6.63, 1.05, 7.54], [3.36, 4.35, 7.61], [1.94, 2.44, 8.26], [4.74, 6.33, 8.33], [6.65, 4.37, 8.6], [4.48, 2.19, 9.12], [2.34, 0.05, 9.56], [0.28, 2.02, 9.88], [4.31, 4.7, 10.02], [2.36, 3.32, 10.62], [5.69, 0.03, 10.67], [0.94, 5.3, 11.19], [3.65, 1.34, 11.39], [5.65, 3.32, 11.75], [1.14, 1.14, 12.14], [3.32, 5.65, 12.53], [1.36, 3.67, 12.93], [5.3, 0.97, 13.06], [6.66, 5.67, 13.52], [3.27, 2.29, 13.75], [4.71, 4.24, 14.2], [1.93, 0.24, 14.52], [0.03, 2.36, 14.73], [2.23, 4.47, 15.3], [4.39, -0.0, 15.37], [6.39, 4.83, 15.85], [2.28, 1.97, 16.13], [4.46, 3.16, 16.61], [1.35, 6.54, 17.38], [5.89, 1.19, 17.06], [2.84, 4.59, 17.94], [0.53, 3.33, 17.65], [5.2, 5.62, 17.87], [0.81, 5.04, 33.67], [5.48, 5.71, 33.3], [0.8, 5.04, 31.43], [5.48, 5.7, 29.89], [0.81, 5.04, 28.04], [5.48, 5.71, 27.69], [0.81, 5.04, 25.75], [5.48, 5.71, 25.4], [0.8, 5.04, 23.53], [5.5, 5.71, 21.96], [0.82, 5.05, 20.0], [5.45, 5.71, 19.85], [2.14, 2.36, 33.67], [0.14, 3.03, 33.3], [2.14, 2.37, 31.43], [0.14, 3.03, 29.89], [2.14, 2.37, 28.04], [0.14, 3.04, 27.69], [2.14, 2.37, 25.75], [0.14, 3.04, 25.4], [2.14, 2.36, 23.52], [0.14, 3.02, 21.92], [2.18, 2.35, 19.97], [0.18, 3.05, 19.73], [4.82, 3.7, 33.67], [2.81, 4.37, 33.3], [4.81, 3.7, 31.43], [2.81, 4.37, 29.89], [4.82, 3.7, 28.04], [2.81, 4.37, 27.69], [4.82, 3.7, 25.75], [2.81, 4.37, 25.4], [4.83, 3.7, 23.53], [2.81, 4.37, 22.04], [4.82, 3.64, 19.97], [2.82, 4.36, 19.97], [6.15, 1.03, 33.67], [4.15, 1.7, 33.3], [6.15, 1.03, 31.43], [4.14, 1.7, 29.89], [6.15, 1.03, 28.04], [4.15, 1.7, 27.69], [6.15, 1.03, 25.75], [4.15, 1.7, 25.4], [6.16, 1.03, 23.53], [4.16, 1.71, 21.97], [6.15, 1.06, 19.84], [4.14, 1.68, 19.77], [3.48, 6.37, 33.67], [1.48, 0.36, 33.3], [3.48, 6.37, 31.43], [1.47, 0.36, 29.89], [3.48, 6.37, 28.04], [1.48, 0.36, 27.69], [3.48, 6.38, 25.75], [1.48, 0.36, 25.4], [3.48, 6.39, 23.52], [1.45, 0.37, 21.91], [3.44, 6.4, 20.04], [1.48, 0.36, 19.62]], "largest_force_eV_per_A": 0.015}, "run_times": ["structure search with the learned potential PET-MAD and D3 (96 atoms): 196 s on 16 vCPUs (AMD EPYC).", "r²SCAN+rVV10 relaxation of a slab in our DFT code, 7 runs (36 to 96 atoms): 49 to 593 s each on 16 vCPUs (AMD EPYC, Intel Xeon).", "r²SCAN+rVV10 single point of a slab in our DFT code, 7 runs (36 to 96 atoms): 40 to 404 s each on 16 vCPUs (Intel Xeon)."]}